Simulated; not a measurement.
{"series": "Capture at the (-1/-2) level of F_O in α-quartz SiO₂, alone and with a neighbouring defect", "what_changes": "the neighbour", "about": "These values are gathered from the members' own records, and the series may have further members that aren't given here. A pair of members is compared in the methods that have both. The methods disagree on it if two put it in opposite orders, each by more than any stated margin, and it's otherwise too close to tell if one is within that margin. Signs are counted likewise. A percentage is null where the mean size is within the margin. Agreement between methods doesn't show that they're right.", "quantities": [{"quantity": "the level above the valence band, in eV", "methods_and_checks": ["DFT, in supercells of 120 to 224 sites, with the screened hybrid HSE06, r²SCAN with 1/ε∞ of exact exchange (DD-r²SCAN), the middle-range hybrid HISS and plain r²SCAN. Each has its own band edges and its own curves, along the line between the two charges' minima. A small v is a vacancy. HSE06's levels passed their lab check, missing 55 measured ones, mostly in Si, Ge and GaN, by 0.13 eV on average (10% of the gap), while HISS's and r²SCAN's failed it. HSE06's differences within a host missed by 0.14 eV, nearly their own mean size, its only three in oxides were about 0.4 eV too shallow, and no gate oxide or silicon nitride was checked."], "members": [{"member": "F_O–v_Si", "note": "Its own record has further notes.", "HSE06": 4.7, "HISS": 5.5, "r²SCAN": 3.53}, {"member": "F_O–H_i", "note": "-1 is never the stable charge. Its own record has further notes. In F_O–H_i(-1), F has left its site. In F_O–H_i(-2), F has left its site.", "HSE06": 6.3, "DD-r²SCAN": 8.2, "HISS": 7.09, "r²SCAN": 5.48}, {"member": "F_O–F_i", "note": "-1 is never the stable charge. Its own record has further notes.", "HSE06": 5.95, "DD-r²SCAN": 7.91, "HISS": 6.76, "r²SCAN": 5.15}, {"member": "Al_Si–F_O", "note": "-1 is never the stable charge. Its own record has further notes. In Al_Si–F_O(-2), F has left its site.", "HSE06": 6.07, "DD-r²SCAN": 7.98, "HISS": 6.88, "r²SCAN": 5.28}, {"member": "F_O–P_Si", "note": "-1 is never the stable charge. Its own record has further notes. In F_O–P_Si(-2), F has left its site.", "HSE06": 6.48, "DD-r²SCAN": 8.56, "HISS": 7.38, "r²SCAN": 5.62}], "agreement": {"margin": 0.03, "all methods": {"on_each_member's_sign": {"agree": 5, "disagree": 0}, "on_each_pair's_order": {"agree": 10, "disagree": 0}}, "HISS against HSE06": {"on_each_member's_sign": {"agree": 5, "disagree": 0}, "on_each_pair's_order": {"agree": 10, "disagree": 0}, "mean_difference": 0.822, "mean_absolute_difference_as_percent_of_the_mean_size": 13.9, "mean_absolute_difference_in_changes_between_members_as_percent_of_their_mean_size": 5.9}, "r²SCAN against HSE06": {"on_each_member's_sign": {"agree": 5, "disagree": 0}, "on_each_pair's_order": {"agree": 10, "disagree": 0}, "mean_difference": -0.888, "mean_absolute_difference_as_percent_of_the_mean_size": 15.1, "mean_absolute_difference_in_changes_between_members_as_percent_of_their_mean_size": 21.0}, "DD-r²SCAN against HSE06": {"on_each_member's_sign": {"agree": 4, "disagree": 0}, "on_each_pair's_order": {"agree": 6, "disagree": 0}, "mean_difference": 1.96, "mean_absolute_difference_as_percent_of_the_mean_size": 31.7, "mean_absolute_difference_in_changes_between_members_as_percent_of_their_mean_size": 32.4}}}, {"quantity": "the mean of the two charges' relaxation energies, in eV", "methods_and_checks": ["DFT, in supercells of 120 to 224 sites, with the screened hybrid HSE06, r²SCAN with 1/ε∞ of exact exchange (DD-r²SCAN), the middle-range hybrid HISS and plain r²SCAN. Each has its own band edges and its own curves, along the line between the two charges' minima. A small v is a vacancy. These missed their lab check: 20 in HSE06, mostly in GaN, were too large by 0.17 eV on average (53% of their mean), as an offset and not a factor, though changes within a host were good to 28%."], "members": [{"member": "F_O–v_Si", "note": "Its own record has further notes. r²SCAN's rests on an extended curve.", "HSE06": 3.7, "HISS": 4.43, "r²SCAN": 3.13}, {"member": "F_O–H_i", "note": "-1 is never the stable charge. Its own record has further notes. In F_O–H_i(-1), F has left its site. In F_O–H_i(-2), F has left its site.", "HSE06": 1.96, "DD-r²SCAN": 2.09, "HISS": 2.09, "r²SCAN": 1.88}, {"member": "F_O–F_i", "note": "-1 is never the stable charge. Its own record has further notes.", "HSE06": 2.35, "DD-r²SCAN": 2.49, "HISS": 2.52, "r²SCAN": 2.25}, {"member": "Al_Si–F_O", "note": "-1 is never the stable charge. Its own record has further notes. In Al_Si–F_O(-2), F has left its site.", "HSE06": 2.82, "DD-r²SCAN": 3.1, "HISS": 3.03, "r²SCAN": 2.64}, {"member": "F_O–P_Si", "note": "-1 is never the stable charge. Its own record has further notes. In F_O–P_Si(-2), F has left its site.", "HSE06": 2.26, "DD-r²SCAN": 2.38, "HISS": 2.38, "r²SCAN": 2.15}], "agreement": {"margin": 0.03, "all methods": {"on_each_member's_sign": {"agree": 5, "disagree": 0}, "on_each_pair's_order": {"agree": 10, "disagree": 0}}, "HISS against HSE06": {"on_each_member's_sign": {"agree": 5, "disagree": 0}, "on_each_pair's_order": {"agree": 10, "disagree": 0}, "mean_difference": 0.272, "mean_absolute_difference_as_percent_of_the_mean_size": 10.4, "mean_absolute_difference_in_changes_between_members_as_percent_of_their_mean_size": 32.2}, "r²SCAN against HSE06": {"on_each_member's_sign": {"agree": 5, "disagree": 0}, "on_each_pair's_order": {"agree": 10, "disagree": 0}, "mean_difference": -0.208, "mean_absolute_difference_as_percent_of_the_mean_size": 7.9, "mean_absolute_difference_in_changes_between_members_as_percent_of_their_mean_size": 26.2}, "DD-r²SCAN against HSE06": {"on_each_member's_sign": {"agree": 4, "disagree": 0}, "on_each_pair's_order": {"agree": 6, "disagree": 0}, "mean_difference": 0.168, "mean_absolute_difference_as_percent_of_the_mean_size": 7.1, "mean_absolute_difference_in_changes_between_members_as_percent_of_their_mean_size": 18.4}}}, {"quantity": "the classical barrier to capturing an electron, in eV, where the level is in the gap and the curves give one under 2.5", "methods_and_checks": ["DFT, in supercells of 120 to 224 sites, with the screened hybrid HSE06, r²SCAN with 1/ε∞ of exact exchange (DD-r²SCAN), the middle-range hybrid HISS and plain r²SCAN. Each has its own band edges and its own curves, along the line between the two charges' minima. A small v is a vacancy. These missed their lab check: half of 16 in HSE06 were 0.12 to 2.3 eV where the measured activation energy is under 0.09, so a high one doesn't show that the real capture is slow."], "members": [{"member": "F_O–v_Si", "note": "Its own record has further notes. r²SCAN's rests on an extended curve.", "HSE06": 0.09, "HISS": 0.09, "r²SCAN": 0.05}, {"member": "F_O–H_i", "note": "-1 is never the stable charge. Its own record has further notes. In F_O–H_i(-1), F has left its site. In F_O–H_i(-2), F has left its site.", "HSE06": 0.04, "DD-r²SCAN": 0.0, "HISS": 0.02}, {"member": "F_O–F_i", "note": "-1 is never the stable charge. Its own record has further notes.", "HSE06": 0.04, "DD-r²SCAN": 0.0, "HISS": 0.02}, {"member": "Al_Si–F_O", "note": "-1 is never the stable charge. Its own record has further notes. In Al_Si–F_O(-2), F has left its site.", "DD-r²SCAN": 0.01, "HISS": 0.09}, {"member": "F_O–P_Si", "note": "-1 is never the stable charge. Its own record has further notes. In F_O–P_Si(-2), F has left its site.", "DD-r²SCAN": 0.0}]}]}